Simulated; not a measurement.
{"formula": "AgIn2Al", "space_group": "R3m", "property": "orbital make-up of the electronic states", "method": {"name": "r²SCAN, with Löwdin's projections of the states", "program": "our DFT code", "known_error": "In our tests on 61 crystals, our DFT code and VASP agreed within 0.05 eV on a centre and 1 point on a share nine times in ten, but another choice of orbitals often changes a share by 10 to 60% of itself, and typically moves a centre by 0.1 eV, or by 0.3 for an early metal's d and 0.7 for a metal's p."}, "notes": ["Our DFT code projects the states on free atoms' orbitals, made orthogonal by Löwdin's method, and our own script averages over energy, so counts and shares are approximate.", "A shell's centre is the mean energy of the middle 80% of its filled states, over all its element's atoms, and its marks are the means around their 10% and 90% points. Its count includes its share of the bonds, so a formally empty shell has one too.", "Energies are from the Fermi level, and states are counted down to −12 eV, or −17 for In 5s, In 5p and Al 3p. A shell may have gaps between its marks, so its centre is a mean and needn't be a level. Weight in a distant band can pull a mark far out, and the centre too.", "Densities of states are of both spins, and are converged to about 5%, except beside narrow peaks and in dips. Those at the Fermi level are averaged over about 0.1 eV, so beside a steep edge they take in its tail.", "The rest of the states lies in shells that aren't named, such as most elements' outer s, or in no orbital, as between the atoms. Most metals' empty p shells aren't projected on, so their neighbours' counts and shares take in part of that weight.", "These states are calculated without spin–orbit coupling, which would split In 5p."], "values": {"filled_shells": {"Ag 4d": {"electrons_per_atom": 9.8, "centre_eV": -5.5, "lower_mark_eV": -6.4, "upper_mark_eV": -4.5}, "In 5s": {"electrons_per_atom": 1.2, "centre_eV": -5.12, "lower_mark_eV": -9.1, "upper_mark_eV": -1.3}, "In 5p": {"electrons_per_atom": 1.9, "centre_eV": -3.84, "lower_mark_eV": -8.2, "upper_mark_eV": -0.7}, "Al 3p": {"electrons_per_atom": 2.1, "centre_eV": -3.72, "lower_mark_eV": -7.6, "upper_mark_eV": -0.7}}, "states_at_the_fermi_level_per_eV_per_atom": 0.32, "mean_states_per_eV_per_atom_in_ranges_from_the_fermi_level": {"−1.5 to 0 eV": 0.34, "−0.3 to 0 eV": 0.3, "0 to 0.3 eV": 0.33, "0 to 1.5 eV": 0.38}, "shares_at_the_fermi_level_percent": {"In 5p": 40, "Al 3p": 20, "In 5s": 17, "Ag 4d": 4, "the rest": 19}, "states_at_the_fermi_level_per_eV_per_atom_of_its_element": {"Ag 4d": 0.05, "In 5s": 0.11, "In 5p": 0.26, "Al 3p": 0.25}}, "structure": {"cell": {"a": 3.34, "c": 26.399}, "sites": [["Ag", "3a", 0, 0, 0], ["In", "3a", 0, 0, 0.2489], ["In", "3a", 0, 0, 0.488], ["Al", "3a", 0, 0, 0.7371]], "relaxed_in": "r²SCAN", "starting_structure": "a calculated one from the Alexandria database"}, "ground_state": {"method": "r²SCAN", "program": "our DFT code", "energy_above_hull_meV_per_atom": 124, "magnetic_order": "none"}, "notes_on_the_results": {"notes": ["Within 1.5 eV of the Fermi level the density of states, per eV and atom and averaged over about 0.1 eV, is highest (0.41) at the lower end of that range. Within 1.5 eV of the Fermi level it is lowest (0.29) at −0.15 eV."]}, "run_times": {"this_property": ["Our DFT code, r²SCAN single point with density of states (4 atoms, 12×12×12 k-mesh, 23×23×23 k-mesh for the density of states): 26 s on 16 vCPUs (AMD EPYC)."]}}